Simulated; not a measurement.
{"material": "AlN with Zn on 16.7% of the cation sites and Hf on 16.7% of the cation sites, stress-free", "series": ["AlN with 8 X on cation sites and 8 Hf on cation sites, in a cell of 48 formula units, stress-free: the element X changes", "AlN with 8 Zn on cation sites and 8 X on cation sites, in a cell of 48 formula units, stress-free: the element X changes", "AlN with n Zn on cation sites and n Hf on cation sites, in a cell of 48 formula units, stress-free: the number n changes"], "method": "Plane-wave PAW DFT in our DFT code, with static nuclei, in a neutral periodic cell of 48 formula units, Al32Zn8Hf8N48. Structures were searched with the learned potential PET-MAD, which also proposed the steps, and relaxed on r²SCAN+rVV10's forces at the k-point (¼, ¼, ¼). Values in r²SCAN, PBEsol and LDA are each relaxed again in that functional, on its own lattice, and HSE06's are single points on the r²SCAN+rVV10 structures. Energies, gaps and charges are taken on four k-points that include Γ, after a search for lower electronic states, which also tries spin in the main method, and in the others if the gap is narrow. A gap is between the last filled and the first empty level there, a defect's included. The smooth cutoff is centred at 570 eV, or 510 eV in HSE06. The cell's size and c/a are free, and it keeps its hexagonal or cubic shape. The cations are in one fixed quasi-random arrangement. Coordinations are Hoppe's effective ones, with their weighted bond lengths. The layered structure is the wurtzite's own cell, relaxed with each column's mean buckling held at zero, so it needn't be a minimum. Rock salt and zinc blende have a quasi-random arrangement of their own. Two cells' levels are lined up by the mean electrostatic potential at their N atoms. There is no vibrational, surface or interface energy.", "known_errors": ["The checks against measurements give mean differences, for r²SCAN+rVV10 unless another method is named. Our marks were set beforehand. A value's is in brackets, and changes between compositions or stresses have to be within 50% of their size, with 80% going the right way.", "The lattice constant a, against AlScN and GaScN films: 0.8% off on 13 values (mark 1%); the changes are 31% off; 9 of 9 go the right way. This met our marks.", "The ratio c/a, against AlScN, AlBN, GaScN and ZnMgO films: 0.9% off on 20 values (mark 1.5%); the changes are 33% off; 12 of 12 go the right way. This met our marks.", "The HSE06 gap, against AlScN, AlBN, AlYN and ZnMgO films: 12% off on 13 values (mark 10%); the changes are 39% off; 7 of 8 go the right way. This missed our marks.", "The dopant's share past which rock salt is lower than wurtzite, against where it first appears in films: 33% off on 4 values (mark 25%). This missed our marks. It's 49% against 35 to 40% in AlScN, 37% against 58% in ZnMgO, and 19% against 30% in AlCrN.", "Other dopants weren't checked, nor the effects of vacancies or strain.", "VASP's r²SCAN+rVV10 differs by 1% on 7 energies (of 339 meV per formula unit on average).", "In undoped crystals, on 33 energies (of 350 meV per formula unit on average), the differences from the RPA are 3% for r²SCAN+rVV10, 5% for r²SCAN, 9% for PBEsol, 6% for LDA and 4% for HSE06.", "A doped cell's stress-free phases are searched twice, the second time harder. So a lower form may remain.", "Another quasi-random arrangement of the dopants changed 36 energies between phases by 5% on average, and 27 meV per formula unit at most."], "energy_over_the_wurtzite_phase_meV_per_formula_unit": {"layered hexagonal (held flat)": {"r²SCAN+rVV10": 161.1, "r²SCAN": 171.4, "PBEsol": 130.5, "LDA": 128.9, "HSE06": 158.8, "methods_agree_on_the_sign": "yes"}, "rock salt": {"r²SCAN+rVV10": 247.2, "r²SCAN": 293.8, "PBEsol": 177.4, "LDA": 168.1, "HSE06": 252.9, "methods_agree_on_the_sign": "yes"}, "zinc blende": {"r²SCAN+rVV10": 32.5, "r²SCAN": 32.3, "PBEsol": 28.6, "LDA": 28.9, "HSE06": 39.5, "methods_agree_on_the_sign": "yes"}}, "lowest_of_these": {"r²SCAN+rVV10": "wurtzite", "r²SCAN": "wurtzite", "PBEsol": "wurtzite", "LDA": "wurtzite", "HSE06": "wurtzite"}, "changes": {"from": "AlN, stress-free", "the layered hexagonal (held flat) phase's energy over the wurtzite phase's, in meV per formula unit": {"r²SCAN+rVV10": -56.3, "r²SCAN": -56.0, "PBEsol": -54.2, "LDA": -52.3, "HSE06": -57.1, "methods_agree_on_the_sign": "yes"}, "the rock salt phase's energy over the wurtzite phase's, in meV per formula unit": {"r²SCAN+rVV10": -53.7, "r²SCAN": -48.4, "PBEsol": -31.3, "LDA": -25.9, "HSE06": -37.5, "methods_agree_on_the_sign": "yes"}, "the zinc blende phase's energy over the wurtzite phase's, in meV per formula unit": {"r²SCAN+rVV10": -15.4, "r²SCAN": -16.0, "PBEsol": -15.9, "LDA": -16.2, "HSE06": -12.8, "methods_agree_on_the_sign": "yes"}, "the wurtzite phase's gap, in eV": {"r²SCAN+rVV10": -2.5, "r²SCAN": -2.47, "PBEsol": -2.09, "LDA": -2.44, "HSE06": -2.43, "methods_agree_on_the_sign": "yes"}, "the wurtzite phase's last filled and first empty levels, in eV": {"HSE06": [1.3, -1.13]}}, "phases": {"wurtzite": {"search": "PET-MAD relaxed 51 starts, of which 51 kept this phase, and r²SCAN+rVV10 refined 2.", "r²SCAN+rVV10": {"a_A": 3.214, "c_A": 5.054, "c_over_a": 1.573, "mean_u": 0.3868, "least_and_most_buckling_of_a_column_A": [0.35, 0.67], "volume_per_cation_site_A3": 22.6, "by_element": {"Al": {"coordination": 3.9, "bond_A": 1.898, "bader_charge_e": 2.5}, "Zn": {"coordination": 3.9, "bond_A": 2.036, "bader_charge_e": 1.09}, "Hf": {"coordination": 4.0, "bond_A": 2.043, "bader_charge_e": 2.33}, "N": {"coordination": 3.8, "bond_A": 1.935, "bader_charge_e": -2.23}}}, "r²SCAN": {"a_A": 3.218, "c_A": 5.067}, "PBEsol": {"a_A": 3.219, "c_A": 5.054}, "LDA": {"a_A": 3.193, "c_A": 5.009}, "gap_eV": {"r²SCAN+rVV10": 2.39, "r²SCAN": 2.43, "PBEsol": 2.02, "LDA": 1.98, "HSE06": 3.2}}, "layered hexagonal (held flat)": {"r²SCAN+rVV10": {"a_A": 3.386, "c_A": 4.335, "c_over_a": 1.28, "mean_u": 0.5, "least_and_most_buckling_of_a_column_A": [0.0, 0.0], "volume_per_cation_site_A3": 21.52, "by_element": {"Al": {"coordination": 4.4, "bond_A": 1.954, "bader_charge_e": 2.52}, "Zn": {"coordination": 4.5, "bond_A": 2.081, "bader_charge_e": 1.13}, "Hf": {"coordination": 4.7, "bond_A": 2.084, "bader_charge_e": 2.35}, "N": {"coordination": 4.4, "bond_A": 1.991, "bader_charge_e": -2.26}}}, "r²SCAN": {"a_A": 3.39, "c_A": 4.345}, "PBEsol": {"a_A": 3.393, "c_A": 4.331}, "LDA": {"a_A": 3.366, "c_A": 4.291}, "gap_eV": {"r²SCAN+rVV10": 1.13, "r²SCAN": 1.17, "PBEsol": 0.79, "LDA": 0.68, "HSE06": 1.95}, "last_filled_and_first_empty_levels'_shifts_from_the_wurtzite_phase_eV": {"HSE06": [0.8, -0.44]}}, "rock salt": {"search": "PET-MAD relaxed 51 starts, of which 51 kept this phase, and r²SCAN+rVV10 refined 2.", "r²SCAN+rVV10": {"a_A": 4.198, "volume_per_cation_site_A3": 18.5, "by_element": {"Al": {"coordination": 5.8, "bond_A": 2.053, "bader_charge_e": 2.53}, "Hf": {"coordination": 5.8, "bond_A": 2.149, "bader_charge_e": 2.4}, "Zn": {"coordination": 5.7, "bond_A": 2.155, "bader_charge_e": 1.18}, "N": {"coordination": 5.7, "bond_A": 2.083, "bader_charge_e": -2.28}}}, "r²SCAN": {"a_A": 4.205}, "PBEsol": {"a_A": 4.202}, "LDA": {"a_A": 4.167}, "gap_eV": {"r²SCAN+rVV10": 1.98, "r²SCAN": 2.02, "PBEsol": 1.56, "LDA": 1.48, "HSE06": 2.81}, "last_filled_and_first_empty_levels'_shifts_from_the_wurtzite_phase_eV": {"HSE06": [0.15, -0.24]}}, "zinc blende": {"search": "PET-MAD relaxed 51 starts, of which 51 kept this phase, and r²SCAN+rVV10 refined 2.", "r²SCAN+rVV10": {"a_A": 4.493, "volume_per_cation_site_A3": 22.67, "by_element": {"Al": {"coordination": 4.0, "bond_A": 1.899, "bader_charge_e": 2.49}, "Hf": {"coordination": 4.0, "bond_A": 2.037, "bader_charge_e": 2.3}, "Zn": {"coordination": 3.9, "bond_A": 2.04, "bader_charge_e": 1.06}, "N": {"coordination": 3.9, "bond_A": 1.936, "bader_charge_e": -2.22}}}, "r²SCAN": {"a_A": 4.5}, "PBEsol": {"a_A": 4.498}, "LDA": {"a_A": 4.46}, "gap_eV": {"r²SCAN+rVV10": 2.34, "r²SCAN": 2.38, "PBEsol": 1.94, "LDA": 1.93, "HSE06": 3.07}, "last_filled_and_first_empty_levels'_shifts_from_the_wurtzite_phase_eV": {"HSE06": [-0.38, -0.51]}}}, "r²SCAN+rVV10_structure_of_the_wurtzite_phase": {"cell_A": [[9.641, 0.0, 0.0], [0.0, 11.132, 0.0], [0.0, 0.0, 10.108]], "fractional_positions": {"Al": "0.9929 0.0090 0.9994; 0.1650 0.2420 0.0013; 0.0021 0.1618 0.2505; 0.9938 0.0062 0.5021; 0.1620 0.2467 0.5038; 0.9986 0.1690 0.7499; 0.1680 0.4092 0.7485; 0.9990 0.6751 0.2586; 0.1625 0.9295 0.2503; 0.9965 0.4974 0.5151; 0.9872 0.6680 0.7479; 0.1637 0.9346 0.7528; 0.3296 0.1652 0.2545; 0.5035 0.4032 0.2508; 0.5047 0.2435 0.5053; 0.3370 0.4922 0.0028; 0.5058 0.7545 0.9911; 0.5017 0.9280 0.2560; 0.5108 0.7573 0.5070; 0.4993 0.9170 0.7486; 0.8314 0.2397 0.9944; 0.6671 0.1579 0.2548; 0.6685 0.9982 0.5006; 0.8329 0.2441 0.5061; 0.6695 0.1603 0.7440; 0.8265 0.4112 0.7479; 0.6601 0.4995 0.9910; 0.8351 0.9251 0.2549; 0.6711 0.4993 0.5109; 0.8313 0.7557 0.5047; 0.6686 0.6685 0.7534; 0.8332 0.9210 0.7508", "Zn": "0.1662 0.4053 0.2541; 0.3399 0.9989 0.0037; 0.3396 0.0077 0.5000; 0.3315 0.1606 0.7436; 0.5032 0.4125 0.7466; 0.3425 0.6666 0.7559; 0.6673 0.9921 0.0002; 0.8244 0.7629 0.9995", "Hf": "0.9992 0.4952 0.9885; 0.1589 0.7623 0.9780; 0.1703 0.7606 0.5140; 0.5005 0.2434 0.9888; 0.3329 0.6697 0.2261; 0.3361 0.4930 0.4962; 0.8371 0.4093 0.2521; 0.6713 0.6703 0.2429", "N": "0.9971 0.0031 0.1902; 0.1626 0.2380 0.1885; 0.9958 0.1683 0.4392; 0.1510 0.4143 0.4530; 0.9969 0.0064 0.6884; 0.1529 0.2528 0.6880; 0.9980 0.1725 0.9397; 0.1789 0.4088 0.9399; 0.9980 0.5154 0.1915; 0.1519 0.7617 0.1918; 0.9962 0.6630 0.4503; 0.1490 0.9231 0.4362; 0.9966 0.4988 0.7057; 0.1530 0.7589 0.7179; 0.9890 0.6647 0.9322; 0.1543 0.9361 0.9379; 0.3329 0.0003 0.2095; 0.5038 0.2421 0.1975; 0.3325 0.1859 0.4396; 0.5201 0.4098 0.4387; 0.3322 0.9849 0.6928; 0.5120 0.2423 0.6888; 0.3219 0.1683 0.9449; 0.4985 0.4229 0.9492; 0.3450 0.4887 0.1966; 0.5051 0.7667 0.1838; 0.3458 0.6743 0.4359; 0.5143 0.9112 0.4396; 0.3219 0.4977 0.6919; 0.5115 0.7511 0.6905; 0.3388 0.6609 0.9771; 0.4992 0.9069 0.9321; 0.6689 0.9991 0.2043; 0.8331 0.2370 0.1867; 0.6709 0.1648 0.4426; 0.8347 0.4152 0.4542; 0.6684 0.9976 0.6876; 0.8333 0.2491 0.6915; 0.6782 0.1640 0.9296; 0.8190 0.4071 0.9425; 0.6615 0.4909 0.1851; 0.8445 0.7605 0.2061; 0.6704 0.6641 0.4464; 0.8355 0.9177 0.4448; 0.6786 0.5074 0.6935; 0.8310 0.7533 0.6910; 0.6600 0.6609 0.9450; 0.8455 0.9244 0.9332"}}, "run_times": ["one phase's search with PET-MAD, and its r²SCAN+rVV10 relaxations in our DFT code (96 atoms): 194 s on 4 vCPUs (AMD EPYC).", "one phase's search with PET-MAD, and its r²SCAN+rVV10 relaxations in our DFT code, 5 runs (96 atoms): 113 to 221 s each on 8 vCPUs (AMD EPYC).", "one route's r²SCAN+rVV10 relaxations and elastic bands in our DFT code, with starts and steps from PET-MAD (96 atoms): 534 s on 8 vCPUs (AMD EPYC).", "r²SCAN+rVV10 single points in our DFT code, with a search for lower electronic states and Bader charges (96 atoms): 415 s on 16 vCPUs (AMD EPYC).", "the phases, bands and saddle relaxed again in r²SCAN, in our DFT code, with steps from PET-MAD (96 atoms): 726 s on 8 vCPUs (AMD EPYC).", "r²SCAN single points in our DFT code, with a search for lower electronic states (96 atoms): 237 s on 16 vCPUs (AMD EPYC).", "the phases, bands and saddle relaxed again in PBEsol, in our DFT code, with steps from PET-MAD (96 atoms): 573 s on 8 vCPUs (AMD EPYC).", "PBEsol single points in our DFT code, with a search for lower electronic states (96 atoms): 65 s on 16 vCPUs (AMD EPYC).", "the phases, bands and saddle relaxed again in LDA, in our DFT code, with steps from PET-MAD (96 atoms): 551 s on 8 vCPUs (AMD EPYC).", "LDA single points in our DFT code, with a search for lower electronic states (96 atoms): 91 s on 16 vCPUs (AMD EPYC).", "HSE06 single points in our DFT code, with a search for lower electronic states (96 atoms): 80 s on one H200."]}